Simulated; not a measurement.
{"film": "organosilicate glass (SiCOH) with one methyl group to three Si", "guest": "Al", "method": "Plane-wave PAW DFT in our DFT code, at Γ, in fixed periodic cells with one added atom of the guest. Many starts were proposed by a learned potential, and r²SCAN found every structure here, with a cutoff of 330 eV, coarse grids and a held total spin. Energies are single points at those structures, with a free spin and the program's search for lower electronic states, in r²SCAN, r²SCAN+rVV10 and PBEsol at 570 eV, and in HSE06 and DD-PBE0 at 510 eV. (The cutoffs are smooth, and the program's warnings quote their upper ends, 10% higher.) Another method may prefer another site, spin or path than r²SCAN's. DD-PBE0 is PBE0 with 1/ε∞ of exact exchange, here 0.48. A full shell with a wide gap was tested for a magnetic state only in r²SCAN. There is no spin–orbit coupling, and no thermal or zero-point term. A cell's highest filled and lowest empty Kohn–Sham levels are given where they lie at the guest, shifted for its images, which can put them outside the gap.", "cells": "The film is modelled by 5 periodic cells, with no surface, which were chosen from 12 for a low energy and a wide gap. Each was built from chosen groups, with no dangling bond, by Wooten, Winer and Weaire's bond switching on our own rough springs, at a chosen 1.72 g/cm³, so its chemistry is assumed, and a deposited film has more defects. The learned potential PET-MAD-S 1.6 then relaxed each, with or without a brief anneal, and kept whichever of 60 or more local disturbances lowered it, and r²SCAN+rVV10 relaxed it to zero stress. This record uses 3 of them.", "check_against_measurements": "We found no measured energy of solution or charge level to check these against. Ten ions' bonds in silica, two silicate glasses and As₂Se₃ were a mean of 3.7% from those in X-ray absorption, and mostly too long, which missed our mark of 3%. The measured ions have compensating charges nearby, which these lack, and six are in a glass of another composition.", "known_errors": "Cells scatter by a median 0.14 eV, and in 10 trials another seed's first search moved the stablest energy by a mean of 0.15 eV (each about 6% of a typical one), and at worst by 0.65 eV. In cells four times as large, 9 energies at charge +1 moved by a mean of 0.02 eV (about 1%), 16 at +2 by 0.10 eV (2%), and 10 at higher charges by 0.25 eV (5%), and at worst by 0.53 eV. About a tenth of charged sites have a potential that is centred away from the guest, and can be further off. VASP's r²SCAN, at the same structures, differed from 21 energies of solution by a mean of 0.04 eV (1.5%). A search twice as hard found a site over 0.1 eV lower for 16 of 81 charges, and ended that much higher for 3. Real films have rarer and deeper sites, and other defects, than a few small cells do, and their density may differ.", "film_alone": {"atoms_in_a_cell": {"Si": 30, "C": 10, "O": 55, "H": 30}, "density_g_per_cm3": 1.79, "r²SCAN_permittivity_at_Γ_as_a_median_of_three_cells": {"static": 3.27, "optical": 2.07}, "gap_at_Γ_eV": {"r²SCAN": 6.36, "r²SCAN+rVV10": 6.22, "PBEsol": 5.68, "HSE06": 7.25, "DD-PBE0": 10.12}}, "definitions": "An energy of solution is that of moving one atom from its own crystal (fcc Al, relaxed in each semilocal method on a dense mesh), or from the vacuum, to the lowest site found in a cell. Any electrons go to or from the middle of that method's gap. A real contact sets another Fermi level, and each eV higher adds the charge × 1 eV, so a negative energy needn't mean that the metal dissolves. A charge is the whole cell's, and needn't be the guest's oxidation state. Its images are corrected by Kumagai and Oba's scheme. Charges from 0 to +2 were tried. A learned potential relaxed over 100 starts in a cell, in its voids and its bonds, and at each charge r²SCAN relaxed the lowest few and some others. The guest replaces no atom, so a slow reaction with the film could end lower. A charge has values only if r²SCAN leaves no loose electron, hole or spin in the film in at least half of the cells, though the film's own bonds may take up or give a pair of electrons. A level under 0 or over the gap lies in a band. Two of the film's atoms count as bonded up to 0.33 Å over their covalent radii's sum, unless both are Si, Ge, B or P and they share two or more N, O or C neighbours. A bond is listed as broken or made only if their distance also changes by over 0.5 Å, and a metal's contacts with metals, Si or Ge aren't listed.", "stablest_charge_at_mid-gap": {"r²SCAN": "+1", "r²SCAN+rVV10": "+1", "PBEsol": "+1", "HSE06": "+1", "DD-PBE0": "+1"}, "its_mean_energy_of_solution_eV": {"from_its_crystal": {"r²SCAN": 0.72, "r²SCAN+rVV10": 0.62, "PBEsol": 0.91}, "from_the_free_atom": {"r²SCAN": -2.86, "r²SCAN+rVV10": -3.12, "PBEsol": -2.9, "HSE06": -2.86, "DD-PBE0": -3.26}}, "references'_moments_μB": {"the_free_atom": 1.0}, "mean_charge_levels_over_the_valence_edge_eV": {"r²SCAN": {"+2/+1": 0.65, "+1/0": 4.51}, "r²SCAN+rVV10": {"+2/+1": 0.71, "+1/0": 4.52}, "PBEsol": {"+2/+1": 0.44, "+1/0": 4.22}, "HSE06": {"+2/+1": 1.31, "+1/0": 5.23}, "DD-PBE0": {"+2/+1": 3.01, "+1/0": 7.1}}, "methods_agree_on": {"the_stablest_charge": true, "the_sign_from_its_crystal": true, "the_sign_from_the_free_atom": true}, "by_charge": {"0": {"mean_from_its_crystal_eV": {"r²SCAN": 2.06, "r²SCAN+rVV10": 2.03, "PBEsol": 2.29}, "mean_from_the_free_atom_eV": {"r²SCAN": -1.53, "r²SCAN+rVV10": -1.71, "PBEsol": -1.52, "HSE06": -1.26, "DD-PBE0": -1.22}, "r²SCAN_lowest_sites": {"cell 1": {"from_its_crystal_eV": 1.92, "film's_bonds_changed": {"broken": {"Si–O": 1, "C–H": 1}, "made": {"Si–H": 1}}, "neighbours_Å": "O 1.72, C 1.98, O 2.12", "guest's_Bader_charge_e": 1.74, "cell's_moment_μB": 1.0, "guest's_Hirshfeld_moment_μB": 0.63, "highest_filled_level": {"over_the_film's_valence_edge_eV": 3.73, "share_on_the_guest": 0.57}, "lowest_empty_level": {"over_the_film's_valence_edge_eV": 5.85, "share_on_the_guest": 0.39}, "atoms_within_3.6_Å_of_the_guest_xyz": "O 0.20 1.32 1.09; C -0.69 -1.69 0.76; O -1.86 0.69 -0.77; H -1.40 -1.40 1.54; H -1.29 -2.18 -0.01; O -1.27 -0.99 -2.62; Si -1.83 0.51 -2.45; Si -2.78 1.49 0.35; O -2.54 0.76 1.75; Si 0.43 1.95 2.54; Si 0.47 -2.91 1.41; H 0.27 1.71 -2.89"}, "cell 2": {"from_its_crystal_eV": 2.04, "film's_bonds_changed": {"broken": {"Si–O": 2}}, "neighbours_Å": "O 1.70, O 1.70, O 1.79, O 1.83", "guest's_Bader_charge_e": 2.59, "cell's_moment_μB": 1.0, "guest's_Hirshfeld_moment_μB": 0.02, "highest_filled_level": {"over_the_film's_valence_edge_eV": 3.86, "share_on_the_guest": 0.0}, "lowest_empty_level": {"over_the_film's_valence_edge_eV": 5.9, "share_on_the_guest": 0.0}, "atoms_within_3.6_Å_of_the_guest_xyz": "O -1.62 -0.22 0.46; O 0.91 -1.43 -0.12; O 0.84 1.35 0.82; O 0.11 1.11 -1.44; Si 0.91 2.61 -0.57; Si -2.87 -0.73 -0.39; Si 1.01 -2.62 -1.20; Si 1.26 1.66 2.38; Si 0.15 1.18 -3.10; O -2.88 0.02 -1.85; O 0.33 -1.49 3.15; O 1.35 -1.93 -2.62"}, "cell 3": {"from_its_crystal_eV": 2.22, "film's_bonds_changed": {"broken": {"Si–O": 2}}, "neighbours_Å": "O 1.68, O 1.69, Si 2.40", "guest's_Bader_charge_e": 2.3, "cell's_moment_μB": 1.0, "guest's_Hirshfeld_moment_μB": 0.17, "highest_filled_level": {"over_the_film's_valence_edge_eV": 2.89, "share_on_the_guest": 0.16}, "lowest_empty_level": {"over_the_film's_valence_edge_eV": 4.85, "share_on_the_guest": 0.21}, "atoms_within_3.6_Å_of_the_guest_xyz": "O 1.19 0.80 0.89; O -1.59 0.16 0.57; Si 0.64 -0.54 -2.25; Si -2.64 1.11 1.32; Si 1.69 2.10 1.67; O -0.67 -0.16 -3.20; H -0.22 -0.67 3.29; H 1.64 -2.21 2.03; O -2.27 1.68 -2.07"}}}, "+1": {"mean_from_its_crystal_eV": {"r²SCAN": 0.72, "r²SCAN+rVV10": 0.62, "PBEsol": 0.91}, "mean_from_the_free_atom_eV": {"r²SCAN": -2.86, "r²SCAN+rVV10": -3.12, "PBEsol": -2.9, "HSE06": -2.86, "DD-PBE0": -3.26}, "r²SCAN_lowest_sites": {"cell 1": {"from_its_crystal_eV": 0.74, "charge_correction_in_that_eV": 0.46, "film's_bonds_changed": {"broken": {"Si–O": 1, "C–H": 1}, "made": {"Si–H": 1}}, "neighbours_Å": "O 1.70, C 1.91, O 1.91, O 1.97", "guest's_Bader_charge_e": 2.5, "cell's_moment_μB": 0, "atoms_within_3.6_Å_of_the_guest_xyz": "O 1.22 1.09 0.44; C -0.03 -1.90 0.21; O -1.05 0.88 -1.33; O -1.46 0.86 1.00; H -0.86 -2.08 0.89; H -0.31 -2.42 -0.70; Si -1.98 1.78 -0.28; Si -1.15 0.87 2.68; Si 1.47 2.00 1.76; O -0.10 -0.70 -3.03; Si -0.80 0.74 -3.02; Si 1.46 -2.76 0.81; O -0.95 -0.69 3.02; O 0.20 1.71 2.81; O -1.44 3.27 -0.25; O 2.25 -1.95 1.99"}, "cell 2": {"from_its_crystal_eV": 0.59, "charge_correction_in_that_eV": 0.46, "film's_bonds_changed": {"broken": {"Si–O": 1, "C–H": 1}, "made": {"Si–H": 1}}, "neighbours_Å": "O 1.70, C 1.93, O 1.94, O 2.08, O 2.10", "guest's_Bader_charge_e": 2.54, "cell's_moment_μB": 0, "highest_filled_level": {"over_the_film's_valence_edge_eV": -0.41, "share_on_the_guest": 0.11}, "atoms_within_3.6_Å_of_the_guest_xyz": "O -1.54 0.56 0.44; C 0.75 -1.76 -0.30; O 1.53 1.16 -0.29; O 0.78 0.51 1.85; O -0.58 -0.25 -2.00; H 1.84 -1.70 -0.33; H 0.45 -2.53 0.40; Si -0.05 -1.87 -1.92; Si 1.74 1.73 1.29; Si -2.47 1.72 1.01; Si 2.54 1.54 -1.59; Si 0.47 -0.02 3.41; O 1.79 1.04 -2.89; O 0.99 3.12 1.38; Si -1.32 0.55 -3.26; O -0.87 -0.88 3.36"}, "cell 3": {"from_its_crystal_eV": 0.84, "charge_correction_in_that_eV": 0.48, "film's_bonds_changed": {"broken": {"C–H": 1}}, "neighbours_Å": "H 1.57, O 1.94, O 1.94, C 1.94", "guest's_Bader_charge_e": 2.42, "cell's_moment_μB": 0, "highest_filled_level": {"over_the_film's_valence_edge_eV": -0.69, "share_on_the_guest": 0.08}, "atoms_within_3.6_Å_of_the_guest_xyz": "H 0.02 -0.25 -1.55; O -0.58 1.79 0.46; O 1.62 0.93 0.52; C -0.71 -1.15 1.40; H -1.77 -1.23 1.11; H -0.73 -0.57 2.33; Si 0.89 2.35 1.08; H 2.07 -2.17 0.31; O -2.74 1.23 -0.77; Si 3.02 0.03 0.90; Si -2.08 2.44 0.05; C 2.90 -1.54 -0.01; H 2.80 -1.36 -1.09; Si -0.26 -2.85 1.90; H -2.67 -1.77 -1.38"}}}, "+2": {"mean_from_its_crystal_eV": {"r²SCAN": 3.25, "r²SCAN+rVV10": 3.03, "PBEsol": 3.31}, "mean_from_the_free_atom_eV": {"r²SCAN": -0.33, "r²SCAN+rVV10": -0.71, "PBEsol": -0.5, "HSE06": -0.54, "DD-PBE0": -1.21}, "r²SCAN_lowest_sites": {"cell 1": {"from_its_crystal_eV": 3.04, "charge_correction_in_that_eV": 1.85, "film's_bonds_changed": "none", "neighbours_Å": "O 1.91, O 1.93, O 1.95, O 1.98", "guest's_Bader_charge_e": 1.86, "cell's_moment_μB": 1.0, "guest's_Hirshfeld_moment_μB": 0.66, "highest_filled_level": {"over_the_film's_valence_edge_eV": 0.09, "share_on_the_guest": 0.63}, "lowest_empty_level": {"over_the_film's_valence_edge_eV": 2.54, "share_on_the_guest": 0.52}, "atoms_within_3.6_Å_of_the_guest_xyz": "O -1.01 1.00 -1.27; O 1.70 -0.84 0.35; O -0.23 -1.22 -1.50; O 1.37 1.41 -0.16; Si -1.00 -0.13 -2.51; Si 2.68 0.51 0.35; Si 2.02 -2.49 0.54; Si -1.47 2.65 -1.33; Si 1.16 3.10 -0.07; Si -0.16 -2.94 -1.55; O 0.86 -3.21 -0.31; H -1.55 -2.24 1.99; O 0.99 -0.59 3.28; O -0.04 3.40 -1.09"}, "cell 2": {"from_its_crystal_eV": 3.28, "charge_correction_in_that_eV": 1.87, "film's_bonds_changed": "none", "neighbours_Å": "O 1.91, O 1.93, O 1.99, O 2.01", "guest's_Bader_charge_e": 1.88, "cell's_moment_μB": 1.0, "guest's_Hirshfeld_moment_μB": 0.61, "highest_filled_level": {"over_the_film's_valence_edge_eV": 0.81, "share_on_the_guest": 0.58}, "lowest_empty_level": {"over_the_film's_valence_edge_eV": 3.08, "share_on_the_guest": 0.45}, "atoms_within_3.6_Å_of_the_guest_xyz": "O 1.15 -1.53 -0.09; O -1.24 -0.53 -1.38; O 1.52 0.56 -1.14; O -1.45 -1.00 0.97; Si -2.53 -0.95 -0.34; Si 2.50 -0.78 -0.82; O 0.35 1.37 2.67; Si 1.24 1.66 -2.41; Si -0.92 -0.32 -3.05; Si -1.09 -1.96 2.35; O -0.11 1.08 -3.08; Si 0.89 -3.14 0.42; O 0.10 -2.94 1.81; O -3.52 0.30 -0.24"}, "cell 3": {"from_its_crystal_eV": 3.44, "charge_correction_in_that_eV": 1.92, "film's_bonds_changed": {"broken": {"Si–O": 1}}, "neighbours_Å": "O 1.67, O 1.83, O 1.84, O 1.85", "guest's_Bader_charge_e": 2.59, "cell's_moment_μB": 1.0, "guest's_Hirshfeld_moment_μB": 0.01, "highest_filled_level": {"over_the_film's_valence_edge_eV": -1.06, "share_on_the_guest": 0.0}, "lowest_empty_level": {"over_the_film's_valence_edge_eV": 1.9, "share_on_the_guest": 0.01}, "atoms_within_3.6_Å_of_the_guest_xyz": "O 1.15 1.19 -0.20; O -1.45 0.73 0.84; O -0.59 -1.02 -1.41; O 0.89 -1.26 1.01; O -2.28 0.87 -1.63; Si 2.10 -2.17 0.12; O -0.45 -0.27 2.99; Si -2.81 1.26 -0.16; Si 2.62 1.70 0.28; Si -1.75 -0.34 -2.58; Si -1.65 0.70 2.57; Si 0.80 -1.29 2.76; Si -0.14 -2.66 -1.79; O 1.20 -2.92 -0.96; O 3.11 -1.16 -0.55; H -2.37 -2.38 0.90; H 0.26 2.55 -2.53"}}}}, "run_times": ["the guest's starting places, by geometry alone, 3 runs: 10 s each on 4 vCPUs (AMD EPYC).", "relaxations with a learned potential, and not DFT, 18 runs (126 atoms): 5 to 22 s each on one shared H100.", "relaxations at each charge, in r²SCAN at the searches' cutoff, in our DFT code, 3 runs (126 atoms): 772 to 870 s each on 8 vCPUs (AMD EPYC).", "relaxations at each charge, in r²SCAN at the searches' cutoff, in our DFT code, 2 runs (126 atoms): 205 to 587 s each on 4 vCPUs (AMD EPYC, Intel Xeon).", "single points in r²SCAN, then r²SCAN+rVV10, then PBEsol, with the search for lower states, in our DFT code, 12 runs (125 to 126 atoms): 50 to 237 s each on 8 vCPUs (AMD EPYC, Intel Xeon).", "single points in HSE06, then DD-PBE0, with the search for lower states, in our DFT code, 10 runs (125 to 126 atoms): 14 to 27 s each on one H200.", "relaxations of the film with the guest taken out, in r²SCAN at the searches' cutoff, in our DFT code, 3 runs (125 atoms): 362 to 878 s each on 4 vCPUs (AMD EPYC, Intel Xeon).", "single points in r²SCAN, with the search for lower states, in our DFT code, 2 runs (125 atoms): 37 to 68 s each on 8 vCPUs (AMD EPYC).", "single points in HSE06, then DD-PBE0, with the search for lower states, in our DFT code, 2 runs (126 atoms): 141 to 436 s each on 16 vCPUs (AMD EPYC, Intel Xeon).", "the free atom in r²SCAN, in our DFT code (1 atoms): 227 s on 8 vCPUs (AMD EPYC).", "the free atom in r²SCAN+rVV10, in our DFT code (1 atoms): 298 s on 8 vCPUs (AMD EPYC).", "the free atom in PBEsol, in our DFT code (1 atoms): 52 s on 8 vCPUs (AMD EPYC).", "the free atom in HSE06, in our DFT code (1 atoms): 107 s on 8 vCPUs (AMD EPYC).", "the free atom in DD-PBE0, in our DFT code (1 atoms): 212 s on 8 vCPUs (AMD EPYC).", "the guest's own crystal, relaxed in r²SCAN, in our DFT code (1 atoms): 9 s on 8 vCPUs (AMD EPYC).", "the guest's own crystal, relaxed in r²SCAN+rVV10, in our DFT code (1 atoms): 8 s on 8 vCPUs (AMD EPYC).", "the guest's own crystal, relaxed in PBEsol, in our DFT code (1 atoms): 6 s on 8 vCPUs (AMD EPYC)."]}